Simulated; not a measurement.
{"formula": "CaAcSnN3", "space_group": "Pmmn", "property": "refractive index and optical absorption", "method": {"name": "r²SCAN by independent particles, moved to HSE06's gap, without excitons, local fields, phonons or spin–orbit coupling", "program": "dft", "known_error": "In our tests on 54 crystals with direct gaps over 1.2 eV, it missed the refractive index measured below the gap by 3% on average, while Abbe numbers were about a quarter too high, and absorption near the edge was often only half the measured."}, "notes": ["The onsets share the error of HSE06's gap. In our tests on 150 semiconductors to which it gave 1 to 4 eV, HSE06 missed the measured gap by 0.3 eV on average, and was up to about 1 eV too narrow in ionic ones."], "caution": "Some of these results are doubtful; see the notes after them.", "values": {"refractive_index_at_long_wavelengths": 2.54, "electronic_permittivity": 6.43, "refractive_index_at_589_nm": 2.79, "refractive_index_at_589_nm_by_polarisation": {"along a": 3.1, "along b": 2.57, "along c": 2.69}, "birefringence_at_long_wavelengths": 0.126, "birefringence_at_589_nm": 0.524, "abbe_number": null, "onset_of_direct_absorption_at_1_per_μm_eV": 1.67, "onset_above_band_gap_eV": 0.1, "onset_of_direct_absorption_at_10_per_μm_eV": 3.2, "direct_absorption_at_589_nm_per_μm": 1.3, "efficiency_of_an_ideal_solar_cell_0.5_μm_thick_by_direct_absorption_percent": 24.4}, "structure": {"origin_choice": 2, "cell": {"a": 3.532, "b": 6.181, "c": 9.127}, "sites": [["Ca", "2a", 0.25, 0.25, 0.0347], ["Ac", "2b", 0.25, 0.75, 0.3117], ["Sn", "2b", 0.25, 0.75, 0.6822], ["N", "2a", 0.25, 0.25, 0.451], ["N", "4e", 0.25, 0.0033, 0.8281]], "relaxed_in": "r²SCAN", "starting_structure": "a calculated one from the Alexandria database"}, "ground_state": {"method": "r²SCAN", "program": "dft", "energy_above_hull_meV_per_atom": 20, "magnetic_order": "none"}, "notes_on_the_results": {"notes": ["Every transition is moved up by 0.62 eV, which makes the least direct gap 1.58 eV, as in HSE06. That is also its band gap.", "The transition across r²SCAN's least direct gap, at Γ, is weak: its Kane energy 2|p|²/m is 0.94 eV, as a mean over polarisations (0.00 along a, 2.8 along b and 0.00 along c). The first transition at that point whose mean Kane energy is 1 eV or more lies 0.58 eV higher.", "Some polarisation reaches 1 per μm at 1.59 eV, and at 2.49 eV all of them do, a spread of 0.90 eV. By axis, it is first reached at 2.12 eV along a, 1.59 eV along b and 2.49 eV along c.", "Up to 9 eV, the mean ε₂, smoothed by 0.1 eV, has a peak of 8.1 at 5.6 eV.", "Light of 589 nm lies above the direct gap, so the index there is the real part of a complex one, which we haven't tested and which can change fast with the wavelength. The mean index rises by 0.0514 from 656 to 486 nm, for an Abbe number of 35.0, which doesn't count, since the crystal absorbs at or near those wavelengths.", "Sunlight (AM1.5G) offers 26.3 mA/cm² above the band gap of 1.58 eV, of which a film 500 nm thick on a mirror, with no reflection at its front, absorbs 20.8. With only the radiative loss of a perfect absorber with that gap, a film's efficiency would be 24.4%.", "The remaining notes are on the crystal's structure and ground state.", "The crystal's relaxation began in space group P2_1/m with 12 atoms in the primitive cell, and ended within 0.03 Å of the higher symmetry of space group Pmmn.", "At its size, the gap in r²SCAN is typically 20 to 40% too narrow, by our tests, and can be under half the real one."]}, "run_times": {"this_property": ["HSE06 single point with band energies (12 atoms, 72 k-points, bands at 2 k-points): 92 s on 16 vCPUs (Intel Xeon).", "r²SCAN single point with independent-particle optics, 2 runs (12 atoms, 168 k-points): 41 s (1 k-point for the optics, 51 empty bands) and 12 min (75 empty bands, k·p interpolation between the k-points) on 4 vCPUs (Intel Xeon).", "Together these used 77 vCPU-minutes."]}}